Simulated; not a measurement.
{"compound": "Zn4(OtBu)4(Et)4", "formula": "C24H56O4Zn4", "g_per_mol": 670.2, "ligands_with_charges_guessed_from_their_bond_lengths": {"OtBu": "CC(C)(C)[O-], bound by 1 O to 3 metal atoms", "Et": "C[CH2-], bound by 1 C"}, "crystal": "The start is a measured structure (at 220 K, Moratti and Simpson, 2007, doi:10.1107/S1600536807042018; COD 2215496). Some of its sites were disordered, and only one of each was kept. As it's used here, it's in P-1 and is made of molecules, with 2 C24H56O4Zn4 in a primitive cell.", "method": "Plane-wave PAW DFT in VASP 6.6.1, at 520 eV, without spin–orbit coupling. rev-vdW-DF2 relaxed the crystal, with its cell and in its starting symmetry unless a mode at Γ proved clearly unstable, and the free molecule. r²SCAN-D4, r²SCAN+rVV10 and, in all but the dearest crystals, PBE0-D4 are single points on those structures. The compound is taken to stay this crystal and to evaporate whole: melting, other crystal forms, the loss of a ligand and decomposition weren't calculated, so a value doesn't show that it can be sublimed. Each molecule is in a cube that keeps it over 9 Å from its images, with a dipole correction. The crystal's k-mesh is 2×2×1 for its energies, in a primitive cell of 9.8×10.3×17.2 Å, and repeats over at least 10.5 Å for its relaxation. PBE0's exact exchange is cut off at 7 Å in both phases. No other size of molecule was tried in the vapour. Its vibrations weren't calculated, so it has no vapour pressure, and the crystal's stability is untested.", "known_errors": ["In a check against measurements, rev-vdW-DF2 met our marks for enthalpies and temperatures, but missed our mark for changes between like compounds. They're mostly halides, carbonyls, cyclopentadienyls and β-diketonates, with no amide or alkoxide. Some vibrations, single points and gases' shapes were redone after its first scores.", "On 69 measured crystals the enthalpy's mean error was 13% in rev-vdW-DF2, 13% in r²SCAN-D4, 19% in r²SCAN+rVV10 and 11% in PBE0-D4, with biases of +8%, +3%, +17% and +3%. Part of that is the measurements', as two of one compound differ by 13% on average, in the 39 that have several. In rev-vdW-DF2 the change between 92 like pairs was off by 14 kJ/mol (81% of its mean size), with the right sign in 40 of the 53 changes of 10 kJ/mol or more.", "On 29, the kelvins at which a measured pressure is reached were off by 8%, 12%, 8% and 12%, in that order of methods, and the pressures by a mean 1.0, 1.6, 1.0 and 1.7 powers of ten. For the 16 metal-organics, hypothetical packings included, log10 of the calculated pressure over the measured one averaged +1.2, +1.9, +0.1 and +2.4, and 9 M(acac)3's entropies of sublimation were 12 to 20% too high, which r²SCAN+rVV10's high enthalpies offset.", "Hypothetical packings were off by 24% in 25 enthalpies and 15% in 6 temperatures, in rev-vdW-DF2. The worst temperature, ZrBr4's, was off by -44%.", "A second DFT program, our DFT code, repeated 44 early crystals' static energies on the same structures. It differed by a mean 1.5% in r²SCAN+rVV10, but was always lower in rev-vdW-DF2: by 4 to 7% for compounds with carbon, and by up to 18% for halides.", "In small crystals, 680 eV (six tested) or finer grids (five) moved the static energies by 0.6% at most. Another 3 Å on the least vacuum and the mesh's least repeat (eleven) moved them by up to 0.3%, or 2% in SbI3. A larger cell for the vibrations moved six crystals' entropies by up to 1.6%, and their lowest optical modes by up to 7%, but in 39 whose first cell had forces of over 0.04 eV/Å it moved the entropy by up to 6%, and in 17 of those a low mode by 10 to 58%. ", "For a random 30 early molecules of over 35 atoms, a longer search of the gas's shapes, from another seed, gained at most 0.6 kJ/mol (0.3% of the static energy). "], "spin": {"net_unpaired_electrons": "0", "about": "No other spin of the crystal's own molecule was calculated. The monomer's spin was chosen separately."}, "sublimation": [{"change": "Zn4(OtBu)4(Et)4, crystal → Zn4(OtBu)4(Et)4, gas", "static_energy_kJ_per_mol": {"rev-vdW-DF2": 145.6, "r²SCAN-D4": 124.3, "r²SCAN+rVV10": 146.4, "PBE0-D4": 117.4, "range": "29.0 kJ/mol, 22% of their mean size"}, "enthalpy_at_298_K_kJ_per_mol_guessed_as_2RT_less": {"rev-vdW-DF2": 140.7, "r²SCAN-D4": 119.4, "r²SCAN+rVV10": 141.5, "PBE0-D4": 112.4, "range": "29.1 kJ/mol, 23% of their mean size"}}, {"change": "1/4 Zn4(OtBu)4(Et)4, crystal → ZnC6H14O (the monomer), gas", "static_energy_kJ_per_mol": {"rev-vdW-DF2": 147.8, "r²SCAN-D4": 164.2, "r²SCAN+rVV10": 174.7, "PBE0-D4": 157.8, "range": "26.9 kJ/mol, 17% of their mean size"}, "enthalpy_at_298_K_kJ_per_mol_guessed_as_2RT_less": {"rev-vdW-DF2": 142.8, "r²SCAN-D4": 159.2, "r²SCAN+rVV10": 169.7, "PBE0-D4": 152.8, "range": "26.9 kJ/mol, 17% of their mean size"}}], "parts_of_the_first_static_energy_kJ_per_mol": {"parting_the_rigid_molecules_in_rev-vdW-DF2": 152.1, "their_relaxing_in_the_gas_in_rev-vdW-DF2": -6.5, "the_D4_term_of_r²SCAN-D4": 94.5, "the_D4_term_of_PBE0-D4": 143.2}, "in_rev-vdW-DF2": {"mean_bonds_Å": {"measured": {"Zn–C": 1.953, "Zn–O": 2.074}, "relaxed_crystal": {"Zn–C": 1.977, "Zn–O": 2.099}, "gas": {"Zn–C": 1.977, "Zn–O": 2.1}}, "crystal": {"density_g_per_cm3": 1.447, "short_contacts_between_molecules_Å": {"H···H": 2.19, "C···H": 2.79, "C···C": 3.47}, "space_group": "P-1", "hall_symbol": "-P 1", "cell_Å_and_degrees": [9.815, 10.266, 17.24, 95.384, 99.402, 114.146], "fractional_sites": "Zn 0.3658 0.2990 0.6597; Zn 0.5444 0.1129 0.6957; Zn 0.3293 0.1404 0.8070; Zn 0.6392 0.4073 0.8105; O 0.3195 0.0895 0.6851; O 0.5946 0.3319 0.6890; O 0.3999 0.3507 0.7828; O 0.5622 0.1852 0.8157; C 0.1775 0.8285 0.6722; C 0.2225 0.9456 0.5518; C 0.0451 0.9842 0.6318; C 0.8575 0.4161 0.6762; C 0.7128 0.5647 0.6481; C 0.6415 0.3312 0.5550; C 0.3912 0.4801 0.9058; C 0.3939 0.5842 0.7802; C 0.1619 0.3643 0.7912; C 0.8042 0.1775 0.8656; C 0.6391 0.2005 0.9585; C 0.5537 0.9674 0.8625; C 0.1396 0.3913 0.5683; C 0.6053 0.8512 0.6506; C 0.1869 0.1051 0.9510; C 0.9619 0.6212 0.8989; C 0.1908 0.9619 0.6352; C 0.7016 0.4110 0.6417; C 0.3365 0.4449 0.8150; C 0.6400 0.1327 0.8759; C 0.2711 0.3491 0.5637; C 0.6317 0.0037 0.6362; C 0.1859 0.0277 0.8702; C 0.7907 0.5829 0.8867; H 0.1508 0.8363 0.7317; H 0.2856 0.8172 0.6784; H 0.0857 0.7292 0.6339; H 0.1261 0.8526 0.5114; H 0.3260 0.9273 0.5544; H 0.2396 0.0437 0.5258; H 0.0247 0.0006 0.6922; H 0.9445 0.8889 0.5957; H 0.0542 0.0795 0.6045; H 0.8976 0.4692 0.7394; H 0.9432 0.4781 0.6436; H 0.8513 0.3061 0.6722; H 0.5994 0.5619 0.6271; H 0.7891 0.6271 0.6112; H 0.7586 0.6227 0.7105; H 0.5299 0.3288 0.5294; H 0.6278 0.2187 0.5515; H 0.7220 0.3850 0.5179; H 0.5163 0.5437 0.9233; H 0.3600 0.3799 0.9311; H 0.3381 0.5441 0.9324; H 0.3597 0.5602 0.7145; H 0.5197 0.6424 0.7978; H 0.3458 0.6570 0.8021; H 0.1224 0.3354 0.7256; H 0.1094 0.4326 0.8134; H 0.1207 0.2639 0.8164; H 0.8048 0.1296 0.8057; H 0.8673 0.1404 0.9104; H 0.8659 0.2965 0.8732; H 0.7035 0.3194 0.9682; H 0.6925 0.1600 0.0058; H 0.5207 0.1733 0.9642; H 0.5481 0.9198 0.8014; H 0.4360 0.9339 0.8710; H 0.6121 0.9223 0.9046; H 0.0876 0.4065 0.5097; H 0.1779 0.4940 0.6101; H 0.0460 0.3087 0.5889; H 0.6546 0.8014 0.6104; H 0.4824 0.7768 0.6402; H 0.6586 0.8515 0.7122; H 0.1138 0.0291 0.9846; H 0.1445 0.1886 0.9441; H 0.3028 0.1610 0.9900; H 0.0321 0.7215 0.9433; H 0.0035 0.6399 0.8433; H 0.9893 0.5349 0.9206; H 0.3636 0.4371 0.5452; H 0.2317 0.2538 0.5157; H 0.5868 0.9980 0.5722; H 0.7564 0.0724 0.6468; H 0.0687 0.9808 0.8321; H 0.2101 0.9334 0.8792; H 0.7709 0.6754 0.8684; H 0.7578 0.5720 0.9449"}, "gas": {"Zn4(OtBu)4(Et)4": {"search": "The learned potential OrbMol-v2 relaxed 40 shaken starts, with any groups turned, and no other isomer tried. DFT relaxed the shape that it has in the crystal's start, and the potential's lowest. They ended within 0.3 kJ/mol.", "ligand_atoms_at_bonding_distance": "Zn has 1 C and 3 O (×4)", "dipole_D": 0.08, "structure_Å": "Zn 1.022 -1.357 -0.922; Zn -1.070 -0.850 1.374; Zn -1.128 0.903 -1.233; Zn 1.215 1.237 0.836; O -1.056 -1.141 -0.687; O 1.031 -0.811 1.118; O 0.946 0.708 -1.204; O -0.886 1.177 0.834; C -3.403 -1.621 -1.074; C -1.750 -3.464 -0.612; C -1.653 -2.205 -2.784; C 1.608 -0.966 3.469; C 3.358 -1.201 1.675; C 1.626 -2.998 1.989; C 1.595 2.850 -2.142; C 3.212 0.926 -2.039; C 1.243 0.834 -3.606; C -1.160 2.271 2.982; C -1.435 3.540 0.830; C -3.133 1.809 1.494; C 2.333 -2.816 -3.239; C -3.510 -2.044 2.723; C -2.095 3.048 -3.150; C 2.895 2.604 2.957; C -1.969 -2.109 -1.290; C 1.907 -1.495 2.065; C 1.752 1.332 -2.251; C -1.655 2.201 1.536; C 2.061 -2.832 -1.729; C -2.033 -1.668 2.894; C -2.432 1.709 -2.482; C 2.440 2.642 1.493; H -3.569 -0.661 -1.585; H -3.610 -1.489 -0.001; H -4.125 -2.351 -1.473; H -2.421 -4.226 -1.039; H -1.952 -3.395 0.469; H -0.712 -3.803 -0.752; H -1.753 -1.220 -3.266; H -2.342 -2.903 -3.283; H -0.625 -2.568 -2.939; H 1.747 0.125 3.510; H 2.285 -1.423 4.209; H 0.574 -1.200 3.762; H 3.564 -1.554 0.653; H 4.056 -1.707 2.361; H 3.560 -0.119 1.717; H 1.850 -3.388 0.985; H 0.570 -3.205 2.220; H 2.249 -3.544 2.715; H 1.980 3.214 -1.178; H 0.536 3.137 -2.228; H 2.152 3.355 -2.946; H 3.325 -0.168 -2.098; H 3.567 1.260 -1.052; H 3.856 1.379 -2.809; H 1.314 -0.263 -3.668; H 1.838 1.262 -4.428; H 0.191 1.124 -3.755; H -1.272 1.294 3.478; H -1.735 3.015 3.555; H -0.098 2.561 3.013; H -0.365 3.801 0.816; H -1.979 4.346 1.348; H -1.799 3.494 -0.208; H -3.293 0.850 2.009; H -3.478 1.711 0.453; H -3.752 2.573 1.991; H 2.882 -3.716 -3.567; H 2.939 -1.947 -3.540; H 1.404 -2.777 -3.832; H -3.942 -2.450 3.655; H -3.654 -2.813 1.946; H -4.133 -1.181 2.435; H -2.922 3.410 -3.787; H -1.205 2.975 -3.797; H -1.889 3.844 -2.415; H 3.541 3.464 3.209; H 3.474 1.694 3.186; H 2.047 2.627 3.661; H 3.024 -2.882 -1.189; H 1.532 -3.767 -1.465; H -1.463 -2.566 3.193; H -1.932 -0.965 3.742; H -2.636 0.956 -3.265; H -3.380 1.810 -1.922; H 3.330 2.628 0.838; H 1.945 3.610 1.290"}, "ZnC6H14O (the monomer)": {"search": "The learned potential OrbMol-v2 relaxed 32 shaken starts, with its groups turned and its ligands swung about the metal. DFT relaxed the shape that it has in the crystal's start, and the potential's lowest. They ended within 0.3 kJ/mol.", "net_unpaired_electrons": 0, "ligand_atoms_at_bonding_distance": "Zn has 1 C and 1 O", "dipole_D": 1.45, "structure_Å": "Zn -0.842 -0.443 -0.022; O 0.067 0.774 0.923; C -1.290 -2.379 -2.153; C 1.742 2.254 1.713; C 2.373 0.035 0.713; C 1.452 1.862 -0.753; C -1.951 -1.730 -0.928; C 1.398 1.217 0.638; H -1.967 -3.106 -2.633; H -0.370 -2.921 -1.885; H -1.018 -1.635 -2.917; H 1.678 1.794 2.710; H 1.025 3.088 1.672; H 2.758 2.654 1.572; H 2.133 -0.710 -0.065; H 2.297 -0.453 1.696; H 3.416 0.358 0.561; H 1.211 1.116 -1.531; H 2.451 2.270 -0.975; H 0.717 2.679 -0.818; H -2.237 -2.498 -0.191; H -2.883 -1.217 -1.219"}}}, "run_times": ["r²SCAN single point on a molecule, to choose its spin, in VASP (88 atoms): 67 s on 32 vCPUs (AMD EPYC).", "rev-vdW-DF2 relaxation of a crystal and its cell in VASP (176 atoms): 7,837 s on 16 vCPUs (AMD EPYC).", "single points on a crystal, up to r²SCAN+rVV10, in VASP (176 atoms): 1,730 s on 16 vCPUs (AMD EPYC).", "single points on a crystal, up to PBE0, in VASP (176 atoms): 7,105 s on 32 vCPUs (AMD EPYC).", "rev-vdW-DF2 single point on a molecule in its crystal's shape, in VASP (88 atoms): 123 s on 32 vCPUs (AMD EPYC).", "a search of a molecule's shapes, with the learned potential OrbMol-v2, 3 runs (22 to 88 atoms): 28 to 651 s each on 8 vCPUs (AMD EPYC, Intel Xeon).", "rev-vdW-DF2 relaxation of a molecule in VASP, 2 runs (88 atoms): 463 to 1,656 s each on 32 vCPUs (AMD EPYC, Intel Xeon).", "single points on a molecule, up to r²SCAN+rVV10, in VASP (88 atoms): 945 s on 32 vCPUs (AMD EPYC).", "single points on a molecule, up to PBE0, in VASP (88 atoms): 506 s on 32 vCPUs (AMD EPYC).", "r²SCAN single point on a molecule, to choose its spin, in VASP (22 atoms): 36 s on 16 vCPUs (Intel Xeon).", "rev-vdW-DF2 relaxation of a molecule in VASP, 2 runs (22 atoms): 402 to 524 s each on 16 vCPUs (AMD EPYC).", "single points on a molecule, up to r²SCAN+rVV10, in VASP (22 atoms): 242 s on 16 vCPUs (AMD EPYC).", "single points on a molecule, up to PBE0, in VASP (22 atoms): 111 s on 16 vCPUs (AMD EPYC)."]}